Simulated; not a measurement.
{"formula": "BaBe13", "space_group": "Fm-3c", "property": "plasma frequency and Fermi velocity", "method": {"name": "r²SCAN", "program": "The DFT code and BoltzTraP2 26.3.1", "known_error": "In our tests on 28 metals, its plasma frequencies missed the measured ones by 13% in the median and were mostly too high, most of all in the magnets Fe and FeSn, at 1.7 and 2.6 times the measured."}, "notes": ["BoltzTraP2 interpolated the bands from 172 irreducible k-points. The sums over the Fermi surface are at 300 K, without spin–orbit coupling. The plasma frequency is Drude's, unscreened. All electrons are taken to have one mean free path λ, which isn't calculated. Correlations that make electrons heavier are left out."], "values": {"plasma_frequency_eV": 2.57, "rms_fermi_velocity_1e5_m_per_s": 5.11, "resistivity_times_mean_free_path_1e-16_ohm_m2": 39.6}, "structure": {"cell": {"a": 10.624}, "sites": [["Ba", "8a", 0.25, 0.25, 0.25], ["Be", "8b", 0, 0, 0], ["Be", "96i", 0, 0.1074, 0.174]], "relaxed_in": "r²SCAN", "starting_structure": "a calculated one from the Materials Project"}, "ground_state": {"method": "r²SCAN", "program": "dft", "energy_above_hull_meV_per_atom": 36, "magnetic_order": "none"}, "notes_on_the_results": {"notes": ["On their own k-mesh, these sums have 0.10 states per eV and atom at the Fermi level."]}, "run_times": {"this_property": ["r²SCAN single point with band energies, 7 runs (28 atoms, 6×6×6 k-mesh): from 6 s (bands at 16 k-points) to 29 s (bands at 320 k-points) on 16 vCPUs (AMD EPYC), summing to 1.7 min.", "BoltzTraP2, band interpolation and Boltzmann transport, 4 runs (28 atoms, 6 bands): from 4 s (16 irreducible k-points) to 6 s (172 irreducible k-points) on 4 vCPUs (AMD EPYC), summing to 19 s.", "Together these used 28 vCPU-minutes."]}}